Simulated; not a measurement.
{"formula": "YP5", "space_group": "P2_1/m", "property": "point defect", "of": {"defect": "Si on P's site", "site": ["P", "4f", 0.3847, 0.5919, 0.0456]}, "method": {"name": "HSE06 supercell at one k-point, with the atoms held where r²SCAN left them after a search in PBEsol, and corrected for its size", "program": "VASP 6.6.1, with our DFT code for the band gap and the permittivities, and pydefect 0.10.1 for the correction", "known_error": "Only two deep acceptors' levels were checked, which were 0.06 and 0.13 eV deeper than measured."}, "notes": ["Charges from +1 to −1 were calculated, in a supercell of 48 atoms whose images lie 10.2 Å apart. There, at one mean-value k-point, away from Γ, VASP relaxed nine defect structures with PBEsol, and then, with r²SCAN, the best at each charge that the defect held. A relaxation stops, often at its first step in the second functional, once it is predicted to gain under 4 meV more in the first or 8 meV in the second, and that gain is counted. One that runs out of steps may have up to 50 meV left. The size correction (after Kumagai and Oba) uses a static permittivity of 12.4 to 14.7 by axis. Of three sites it is on the one that is lowest at a charge of −1, by 0.52 and 0.64 eV in PBEsol. Its other charges were started only there, and on another site its levels may differ.", "Only the nearest neighbours are listed, so longer bonds may be left out."], "caution": "The crystal's structure or ground state is in some doubt; see the notes after the results.", "values": {"host_band_gap_eV": 0.71, "stable_charges": [0, -1], "transition_levels": [{"charges": "0/-1", "above_valence_band_eV": 0.2, "below_conduction_band_eV": 0.51}]}, "structure": {"cell": {"a": 4.97, "b": 9.419, "c": 5.367, "beta": 102.24}, "sites": [["Y", "2e", 0.003, 0.25, 0.3475], ["P", "2e", 0.2809, 0.25, 0.8936], ["P", "4f", 0.2881, 0.5287, 0.4035], ["P", "4f", 0.3847, 0.5919, 0.0456]], "relaxed_in": "r²SCAN", "starting_structure": "a calculated one from the Materials Project"}, "ground_state": {"method": "r²SCAN", "program": "our DFT code", "energy_above_hull_meV_per_atom": 0, "magnetic_order": "none"}, "notes_on_the_results": {"notes": ["VASP then ran HSE06 on three of the defect's structures and on the perfect cell, with the atoms held. Those are the states that were stable in r²SCAN or might become so, and the hybrid hasn't tested any other charge. The valence-band top is the perfect cell's highest level, moved by r²SCAN's step from its k-point to the true top, and the gap of 0.7 eV is HSE06's by our DFT code.", "As the Fermi level rises through the gap, the defect's charge goes from 0 to −1. (0/−1) lies 0.20 eV above the valence-band top and 0.51 eV below the conduction-band bottom. No positive state was found to be stable in the gap (though the crossing (+1/0) lies only 0.02 eV inside the valence band).", "Counting from the valence-band top, the study from r²SCAN's energies, in the same gap, has (0/−1) at 0.28 eV.", "At a charge of −1, it has 3 P at 2.22 to 2.28 Å, where P had 3 P at 2.16 to 2.20 Å. At a charge of 0, with one unpaired electron and 46% of the atoms' spin on one Si and one Y, it has 3 P at 2.23 Å, where P had 3 P at 2.16 to 2.20 Å.", "The remaining notes are on the crystal's structure and ground state.", "In r²SCAN, a gap as narrow as this crystal's is often half the real one, or less."]}, "run_times": {"this_property": ["Our DFT code, r²SCAN single point (12 atoms, 40 k-points): 6 s on 4 vCPUs (AMD EPYC).", "Our DFT code, HSE06 single point with band energies (12 atoms, 72 k-points, bands at 2 k-points): 1.7 min on 16 vCPUs (AMD EPYC).", "Our DFT code, r²SCAN single point with band energies (12 atoms, 90 k-points, bands at 4 k-points): 12 s on 4 vCPUs (AMD EPYC).", "Our DFT code, r²SCAN DFPT Γ-point phonons, permittivity and Born charges with their ground state (12 atoms, 108 k-points, further k-points of its own for the field's response): 1.8 min on 16 vCPUs (AMD EPYC).", "pydefect, finite-size charge corrections, 10 runs: 2 to 3 s each on 4 vCPUs, summing to 22 s.", "Its runs, timed or not, include those on the perfect crystal, and the semilocal search for the defect's structures."]}}